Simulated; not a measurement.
{"series": "ZrI4* → ZrI3* + I*, on the clean faces of conductors", "what_changes": "the face", "about": "These values are gathered from the members' own records, and the series may have further members that aren't given here. A pair of members is compared in the methods that have both. The methods disagree on it if two put it in opposite orders, each by more than any stated margin, and it's otherwise too close to tell if one is within that margin. Signs are counted likewise. A percentage is null where the mean size is within the margin. Agreement between methods doesn't show that they're right.", "quantities": [{"quantity": "the reaction's energy, in eV", "methods_and_checks": ["Plane-wave PAW DFT. rev-vdW-DF2 made the structures and vibrations, from starts that learned potentials proposed, and r²SCAN+rVV10, optB88-vdW and RPBE are single points on those structures. optB88-vdW is close kin to rev-vdW-DF2, so their agreement shows little, and RPBE has no dispersion, so it binds large fragments too weakly. A star marks what is adsorbed. Each fragment is alone in its cell on a clean face, where a film that grows is crowded and rough. Energies are electronic, with no zero-point energy unless they say so. Against 9 binding energies of H, O and small molecules on Ru, Rh and Ir, derived from measurements, the mean absolute error was 0.33 eV (29% of the mean size) in rev-vdW-DF2, 0.49 (43%) in r²SCAN+rVV10, 0.33 (29%) in optB88-vdW and 0.29 (25%) in RPBE. In rev-vdW-DF2, all of them were too strong. RPBE's error is mostly that of NH₃ and two alkanes, which it binds too weakly or not at all. In rev-vdW-DF2, 7 differences between them of over 0.2 eV (0.61 on average) were 25% off, and 100% had the right sign. So rev-vdW-DF2 missed our pass mark (0.2 eV and 25%, with differences under 50% off and 85% right in sign). Trends between faces are barely tested. No measured case had a halogen, a precursor or a large ligand, or was on Mo or a compound. In all 26 whole reactions that were checked against tabulated enthalpies (of metal halides, carbonyls and RuO₄), all four methods put the way from the gaseous precursor to the film too far uphill, by a mean 1.6 to 1.9 eV a molecule (47% to 57% of the mean size). Their spread doesn't show this error, and how it's shared among the steps is unknown."], "members": [{"member": "D0₂₃-ZrAl₃(110)", "rev-vdW-DF2": 0.07, "r²SCAN+rVV10": 0.09, "optB88-vdW": 0.07, "RPBE": -0.14}, {"member": "ZrSi₂(021)", "rev-vdW-DF2": -0.94, "r²SCAN+rVV10": -0.93, "optB88-vdW": -0.8, "RPBE": -0.63}]}, {"quantity": "the barrier, as the rise from the reactants to the highest of them, the top and the products, in eV"}]}